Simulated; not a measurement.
{"formula": "Co2Te3O8", "space_group": "C2/c", "property": "phonon spectrum", "method": {"name": "harmonic phonons by finite displacements in r²SCAN+U", "program": "The DFT code for the forces and phonopy 4.13 for the interpolation, with our own scripts for the force constants and sums", "known_error": "In our tests of r²SCAN on magnetic insulators, mostly with a U, the highest optical frequency at Γ, without any longitudinal shift, was typically 1% from the measured one and at worst 35% (17 crystals), and the entropy, which lacks the spins' part, up to 22% too low (4)."}, "notes": ["The force constants are from frozen waves at 6 distinct wavevectors, on a superlattice that is at least 10 Å across.", "The LO–TO splitting is from Born charges and ε∞ found by perturbation theory with PBEsol+U, on the crystal as relaxed in PBEsol+U, with a U of 3.32 eV on Co, so the longitudinal modes and the highest frequency are less sure than the rest.", "The optical frequencies at Γ are without the shift of the longitudinal modes.", "The sums over the modes are given whether or not the crystal survives to each temperature, and leave out anharmonicity, thermal expansion and the spins' part.", "An instability between the calculated wavevectors could be missed, as could a weak one to a uniform strain.", "The Debye temperature is that of a Debye spectrum with the same mean frequency, and can lie far from the usual one, which rests on the sound waves.", "The dispersion's lines are in the reciprocal axes of the conventional cell, and run from Γ up to the wave that doubles the primitive cell. A point with * is interpolated, which is least sure for the lowest branches, and can make a real mode imaginary. At ζ = 0 the longitudinal modes have their shift for that direction.", "Wavevectors q are in the reciprocal axes of the conventional cell.", "The values leave out spin–orbit coupling.", "The remaining notes are on the crystal's structure and ground state.", "In our tests on oxides, the gap in r²SCAN with a U missed measured ones by 0.5 eV on average, and was about as often too wide as too narrow.", "r²SCAN+U can choose the wrong magnetic order, or give one to a crystal that really has none."], "structure": {"cell": {"a": 12.778, "b": 5.213, "c": 11.626, "beta": 98.92}, "sites": [["Co", "8f", 0.2288, 0.2006, 0.3514], ["Te", "4e", 0, 0.8488, 0.25], ["Te", "8f", 0.1359, 0.1945, 0.0552], ["O", "8f", 0.0793, 0.0737, 0.3559], ["O", "8f", 0.1138, 0.1198, 0.6393], ["O", "8f", 0.1976, 0.3694, 0.1909], ["O", "8f", 0.239, 0.4898, 0.9713]], "relaxed_in": "r²SCAN+U (U = 2.3 eV on Co)", "starting_structure": "a calculated one from the Materials Project"}, "values": {"has_imaginary_modes": false, "highest_frequency_cm-1": 754, "optical_frequencies_at_gamma_cm-1": [55, 64, 65, 83, 88, 109, 110, 117, 118, 119, 124, 125, 137, 142, 145, 146, 149, 158, 168, 179, 180, 185, 185, 196, 201, 206, 221, 226, 237, 238, 243, 252, 254, 254, 271, 276, 283, 291, 295, 295, 318, 318, 336, 352, 355, 361, 381, 399, 409, 412, 419, 460, 467, 474, 493, 507, 510, 524, 534, 535, 574, 590, 625, 627, 630, 633, 663, 670, 681, 710, 712, 727, 734, 737, 748], "highest_longitudinal_frequency_at_gamma_cm-1": 751, "frequencies_at_zone_boundary_cm-1": {"q = (0, 0, 1/2)": [29, 29, 40, 40, 58, 58, 85, 85, 110, 110, 118, 118, 121, 121, 134, 134, 144, 144, 148, 148, 165, 165, 177, 177, 191, 191, 200, 200, 210, 210, 239, 239, 250, 250, 252, 252, 263, 263, 285, 285, 293, 293, 310, 310, 328, 328, 358, 358, 390, 390, 408, 408, 416, 416, 469, 469, 489, 489, 509, 509, 531, 531, 559, 559, 610, 610, 627, 627, 652, 652, 686, 686, 722, 722, 735, 735, 751, 751], "q = (1, 0, 0)": [31, 59, 65, 70, 72, 79, 83, 85, 94, 94, 115, 117, 118, 129, 130, 133, 136, 151, 153, 156, 171, 176, 177, 181, 192, 193, 199, 200, 202, 208, 212, 216, 237, 248, 252, 255, 261, 262, 262, 280, 285, 302, 304, 308, 321, 329, 359, 359, 368, 379, 398, 413, 418, 442, 454, 468, 476, 500, 515, 526, 526, 529, 536, 588, 610, 627, 628, 640, 644, 661, 673, 706, 719, 720, 722, 735, 736, 737], "q = (1/2, 1/2, 0)": [45, 53, 61, 74, 87, 94, 96, 97, 104, 104, 108, 108, 118, 134, 135, 140, 143, 152, 154, 155, 167, 170, 176, 180, 188, 190, 192, 193, 203, 221, 228, 228, 235, 239, 243, 244, 257, 263, 280, 284, 290, 307, 309, 317, 323, 329, 364, 364, 372, 380, 404, 411, 411, 426, 470, 478, 481, 482, 504, 508, 543, 554, 555, 563, 607, 610, 625, 634, 655, 658, 678, 689, 707, 712, 718, 728, 739, 745], "q = (1, 0, 1/2)": [50, 50, 66, 66, 71, 71, 83, 83, 106, 106, 110, 110, 119, 119, 134, 134, 149, 149, 151, 151, 167, 167, 186, 186, 193, 193, 198, 198, 208, 208, 216, 216, 241, 241, 251, 251, 263, 263, 274, 274, 284, 284, 310, 310, 335, 335, 349, 349, 366, 366, 412, 412, 434, 434, 456, 456, 493, 493, 519, 519, 532, 532, 548, 548, 627, 627, 641, 641, 649, 649, 687, 687, 712, 712, 735, 735, 737, 737], "q = (1/2, 1/2, 1/2)": [51, 59, 60, 74, 82, 84, 93, 102, 104, 105, 112, 115, 122, 124, 127, 138, 150, 151, 154, 161, 163, 169, 173, 183, 187, 192, 192, 196, 205, 215, 217, 231, 236, 242, 244, 253, 253, 265, 266, 285, 285, 306, 310, 314, 324, 349, 353, 370, 372, 376, 401, 408, 417, 425, 474, 475, 479, 482, 504, 507, 542, 551, 552, 577, 600, 611, 618, 647, 651, 655, 681, 685, 707, 716, 718, 727, 740, 744]}, "dispersion_cm-1": {"(ζ, 0, 0)": {"ζ = 0": [0, 0, 0, 55, 64, 65, 83, 88, 109, 110, 118, 119, 121, 125, 134, 137, 145, 146, 149, 151, 158, 179, 179, 185, 185, 193, 196, 201, 206, 221, 229, 237, 238, 243, 252, 254, 257, 271, 278, 291, 295, 295, 318, 318, 336, 339, 352, 358, 361, 381, 409, 409, 412, 419, 460, 467, 474, 493, 507, 524, 526, 535, 574, 575, 590, 625, 627, 630, 633, 663, 670, 710, 711, 718, 727, 734, 737, 748], "ζ = 1/2*": [21, 32, 49, 62, 66, 70, 75, 93, 103, 105, 116, 120, 122, 123, 134, 135, 139, 149, 152, 156, 166, 170, 181, 182, 187, 190, 196, 206, 209, 221, 221, 231, 236, 242, 251, 253, 256, 267, 279, 281, 289, 299, 310, 312, 329, 332, 348, 364, 370, 381, 399, 404, 416, 436, 462, 462, 477, 496, 511, 523, 527, 534, 544, 581, 617, 621, 628, 630, 640, 660, 674, 706, 716, 719, 728, 734, 735, 743], "ζ = 1": [31, 59, 65, 70, 72, 79, 83, 85, 94, 94, 115, 117, 118, 129, 130, 133, 136, 151, 153, 156, 171, 176, 177, 181, 192, 193, 199, 200, 202, 208, 212, 216, 237, 248, 252, 255, 261, 262, 262, 280, 285, 302, 304, 308, 321, 329, 359, 359, 368, 379, 398, 413, 418, 442, 454, 468, 476, 500, 515, 526, 526, 529, 536, 588, 610, 627, 628, 640, 644, 661, 673, 706, 719, 720, 722, 735, 736, 737]}, "(0, ζ, 0)": {"ζ = 0": [0, 0, 0, 55, 64, 65, 83, 89, 109, 110, 117, 118, 119, 124, 125, 137, 142, 145, 146, 152, 158, 168, 180, 182, 185, 185, 196, 201, 212, 226, 233, 238, 243, 243, 252, 254, 254, 271, 276, 283, 291, 295, 308, 318, 318, 336, 352, 355, 361, 398, 399, 412, 416, 419, 460, 474, 478, 507, 510, 524, 533, 534, 535, 574, 594, 625, 627, 630, 633, 670, 677, 681, 710, 712, 734, 734, 747, 748], "ζ = 1/2*": [46, 57, 63, 77, 80, 84, 96, 99, 102, 108, 110, 112, 120, 126, 133, 138, 141, 155, 158, 158, 159, 173, 178, 178, 188, 189, 193, 202, 203, 226, 227, 229, 233, 237, 242, 245, 258, 261, 277, 285, 294, 305, 309, 309, 320, 349, 357, 364, 371, 376, 402, 411, 417, 423, 472, 477, 480, 480, 505, 507, 544, 554, 554, 568, 595, 611, 616, 648, 648, 664, 679, 688, 710, 710, 718, 729, 738, 746], "ζ = 1": [31, 59, 65, 70, 72, 79, 83, 85, 94, 94, 115, 117, 118, 129, 130, 133, 136, 151, 153, 156, 171, 176, 177, 181, 192, 193, 199, 200, 202, 208, 212, 216, 237, 248, 252, 255, 261, 262, 262, 280, 285, 302, 304, 308, 321, 329, 359, 359, 368, 379, 398, 413, 418, 442, 454, 468, 476, 500, 515, 526, 526, 529, 536, 588, 610, 627, 628, 640, 644, 661, 673, 706, 719, 720, 722, 735, 736, 737]}, "(0, 0, ζ)": {"ζ = 0": [0, 0, 0, 55, 64, 65, 83, 88, 109, 110, 118, 118, 119, 124, 125, 137, 144, 145, 146, 149, 158, 168, 179, 185, 185, 193, 196, 201, 206, 221, 237, 238, 243, 252, 253, 254, 259, 271, 280, 291, 295, 295, 297, 318, 318, 336, 352, 361, 381, 399, 402, 409, 412, 419, 467, 474, 482, 493, 507, 511, 524, 535, 551, 574, 590, 625, 627, 633, 636, 663, 670, 704, 710, 727, 734, 737, 747, 748], "ζ = 1/4*": [15, 20, 31, 44, 57, 74, 76, 91, 108, 113, 115, 119, 120, 122, 130, 136, 143, 146, 147, 148, 159, 167, 176, 184, 189, 190, 199, 202, 204, 219, 233, 244, 248, 248, 253, 257, 258, 268, 282, 289, 291, 295, 303, 316, 321, 334, 354, 360, 384, 396, 404, 409, 414, 418, 468, 472, 484, 492, 508, 511, 526, 534, 553, 568, 597, 622, 627, 627, 644, 659, 676, 696, 716, 726, 734, 736, 748, 750], "ζ = 1/2": [29, 29, 40, 40, 58, 58, 85, 85, 110, 110, 118, 118, 121, 121, 134, 134, 144, 144, 148, 148, 165, 165, 177, 177, 191, 191, 200, 200, 210, 210, 239, 239, 250, 250, 252, 252, 263, 263, 285, 285, 293, 293, 310, 310, 328, 328, 358, 358, 390, 390, 408, 408, 416, 416, 469, 469, 489, 489, 509, 509, 531, 531, 559, 559, 610, 610, 627, 627, 652, 652, 686, 686, 722, 722, 735, 735, 751, 751]}}, "density_of_states": {"bin_width_cm-1": 40, "percent_of_modes": [1, 6, 9, 9, 9, 8, 8, 6, 4, 4, 5, 3, 4, 4, 1, 5, 4, 4, 5]}, "mean_frequency_cm-1": 335, "mean_frequency_by_element_cm-1": {"Co": 201, "Te": 182, "O": 426}, "debye_temperature_of_the_mean_frequency_K": 643, "widest_gap_cm-1": 12, "branch_groups": [{"branches": 54, "range_cm-1": [0, 442], "kinetic_energy_percent": {"O": 47, "Te": 31, "Co": 22}}, {"branches": 24, "range_cm-1": [454, 754], "kinetic_energy_percent": {"O": 93}}], "zero_point_energy_meV_per_atom": 62.4, "vibrational_free_energy_meV_per_atom": {"50 K": 62, "100 K": 60, "200 K": 49, "298 K": 30, "600 K": -65, "1000 K": -246}, "vibrational_entropy_J_per_K_mol_atoms": {"50 K": 2.0, "100 K": 6.3, "200 K": 15.0, "298 K": 22.1, "600 K": 37.2, "1000 K": 49.4}, "isochoric_heat_capacity_J_per_K_mol_atoms": {"50 K": 3.8, "100 K": 9.1, "200 K": 15.9, "298 K": 19.5, "600 K": 23.2, "1000 K": 24.3}, "isochoric_specific_heat_at_298_K_J_per_g_K": 0.403, "mean_on_site_force_constant_N_per_m": {"Co": 166, "Te": 432, "O": 208}, "rms_displacement_along_one_axis_at_298_K_Å": {"Co": 0.088, "Te": 0.087, "O": 0.104}, "rms_displacement_along_one_axis_at_0_K_Å": {"Co": 0.042, "Te": 0.035, "O": 0.06}, "rms_displacement_by_axis_at_298_K_Å": {"Co": {"a": 0.094, "b": 0.086, "c": 0.085}, "Te": {"a": 0.088, "b": 0.088, "c": 0.086}, "O": {"a": 0.106, "b": 0.107, "c": 0.097}}}, "measured": ["The measured standard entropy is 24.55 J/(K·mol of atoms), at 298 K, by relaxation calorimetry (Majzlan et al., Geochemistry, 2022).", "A measured entropy includes any share of the spins and of the conduction electrons, and what expansion adds, which a value at a fixed volume leaves out.", "Measured: highest zone-centre phonon 756 cm⁻¹ (powder, Raman in a diamond anvil cell).", "Measured: standard entropy 319.2 J/(mol K), or 24.55 J/(K·mol of atoms) (powder, 298.15 K, relaxation calorimetry).", "Measured: standard entropy 319.2 J/(mol K) (powder, 298.15 K, relaxation calorimetry)."], "ground_state": {"method": "r²SCAN+U", "program": "dft", "energy_above_hull_meV_per_atom": 0, "magnetic_order": "antiferromagnetic"}, "notes_on_the_results": {"notes": ["The zone's boundary is listed only where a wave doubles the cell. The softest mode there has 61% of its kinetic energy on Te, 21% on O and 18% on Co, and moves the atoms mostly along b.", "The forces are those of its calculated antiferromagnetic order at 0 K."]}, "run_times": {"this_property": ["r²SCAN+U single point, 182 runs (spin-polarised): from 58 s (52 atoms, 32 k-points) to 8.8 min (104 atoms, 16 k-points) on 16 vCPUs (AMD EPYC), summing to 11 h.", "PBEsol+U single point, 3 runs (52 atoms, spin-polarised): from 17 s (12 k-points) to 51 s (60 k-points) on 16 vCPUs (AMD EPYC), summing to 85 s.", "PBEsol+U search for the lowest filling of the orbitals (52 atoms, 4 k-points, spin-polarised, light settings): 2.8 min on 16 vCPUs (AMD EPYC).", "PBEsol+U relaxation (52 atoms, 12 k-points, spin-polarised, 9 steps): 60 s on 16 vCPUs (AMD EPYC).", "PBEsol+U single point with band energies, 3 runs (52 atoms, 60 k-points, spin-polarised): from 83 s (bands at 30 k-points) to 1.9 min (bands at 62 k-points) on 16 vCPUs (AMD EPYC), summing to 4.7 min.", "PBEsol+U DFPT permittivity and Born charges with their ground state (52 atoms, 24 k-points, 64-point k-mesh for the field's response in a reduced basis, spin-polarised): 17 min on 32 vCPUs (AMD EPYC).", "phonopy, phonon spectrum and thermal properties from given force constants (26 atoms): 9 s on 4 vCPUs (AMD EPYC).", "phonopy, phonon density of states from given force constants (26 atoms): 5 s on 4 vCPUs (AMD EPYC).", "phonopy, phonon dispersion from given force constants (26 atoms): 1 s on 4 vCPUs (AMD EPYC).", "Together these used 195 vCPU-hours."]}}